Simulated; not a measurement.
{"formula": "Cs7Au5O2", "space_group": "Immm", "property": "spin–orbit splittings at the band edges", "method": {"name": "r²SCAN with spin–orbit coupling", "program": "dft", "known_error": "In our tests on 11 semiconductors with no atom heavier than tellurium, r²SCAN's split-off energies were typically 5% under the measured ones (in Carrier and Wei, arXiv:cond-mat/0403409), while its gaps are usually too narrow, and its spin splittings have had only one test against measurement (Sakano et al., arXiv:1205.3005)."}, "notes": ["The bands, and so the gap, were made self-consistent with spin–orbit coupling, with no atom moved.", "The crystal has an inversion, which with time reversal keeps every level twofold, so no band's spins are split.", "Coordinates of k are in the reciprocal axes of the conventional cell.", "The remaining notes are on the crystal's structure and ground state.", "In an intermetallic compound, boride, carbide or silicide of a transition metal, the gap in r²SCAN can be too wide as well as too narrow.", "With spin–orbit coupling a gap in r²SCAN is usually too narrow, so it needn't be nearer the real one than the gap without."], "values": {"r²SCAN_gap_without_the_coupling_eV": 1.06, "r²SCAN_gap_with_the_coupling_eV": 0.96, "valence_top_at": "zone-boundary point k = (0, 0.5, 0.5)", "conduction_bottom_at": "zone-boundary point k = (0, 0, 1)", "valence_spin_splitting_meV": 0, "valence_spin_splitting_coefficient_α_eV_Å": 0, "conduction_spin_splitting_meV": 0, "conduction_spin_splitting_coefficient_α_eV_Å": 0}, "structure": {"cell": {"a": 6.03, "b": 9.663, "c": 17.235}, "sites": [["Cs", "2a", 0, 0, 0], ["Cs", "4h", 0, 0.2093, 0.5], ["Cs", "8l", 0, 0.2801, 0.1687], ["Au", "2d", 0.5, 0, 0.5], ["Au", "4i", 0, 0, 0.3133], ["Au", "4j", 0.5, 0, 0.1467], ["O", "4g", 0, 0.2918, 0]], "relaxed_in": "r²SCAN", "starting_structure": "a measured one from the Crystallography Open Database"}, "ground_state": {"method": "r²SCAN", "program": "dft", "energy_above_hull_meV_per_atom": 0, "magnetic_order": "none"}, "notes_on_the_results": {"notes": ["Without the coupling, neither edge is a threefold level that lies clear of the other bands, so no split-off energy is given."]}, "run_times": {"this_property": ["r²SCAN+SOC single point with band energies (14 atoms, 24 k-points, with a search for the band edges over many further k-points): 23 s on 16 vCPUs (AMD EPYC)."]}}